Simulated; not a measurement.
{"formula": "TaVNiIr", "space_group": "Pmmm", "property": "relaxed structure and formation energy", "method": {"name": "r²SCAN", "program": "dft", "known_error": "On magnetic metals in our tests, it missed measured formation enthalpies by 0.08 eV per atom and volumes by 2% on average. Its competing phases and elements may have used any of our builds. Put on one zero, their energies agreed within 0.13 meV per atom in nine of ten, but about one magnetic run in fifty ended in another state."}, "notes": ["A learned potential took the relaxation's first steps, and DFT finished it. No distortion of lower symmetry was looked for, except any that an order of spins or orbitals brings, so the crystal may be unstable against one.", "The values with spin–orbit coupling rest on a further run, with no atom moved and the spins started along c. All the others leave it out.", "The hull is built from a list of measured and predicted phases of these elements, in the same method. Most of those were relaxed by a learned potential and then loosely by DFT, which in a few left the potential's cell as it was.", "In our tests the cohesive energies of 22 transition metals missed by 0.4 eV per atom on average, and a compound carries its elements' errors in proportion.", "The states at the Fermi level are averaged over about 0.1 eV.", "Our list of phases has no other structure of this formula, so none was compared.", "r²SCAN can give a metal moments that are too large, or that the real one lacks, and can choose the wrong order."], "values": {"formation_energy_eV_per_atom": -0.428, "energy_above_hull_meV_per_atom": 98, "cohesive_energy_eV_per_atom": 6.53, "band_gap_eV": 0.0, "states_at_fermi_level_per_eV_per_atom": 0.57, "unenhanced_sommerfeld_coefficient_mJ_per_K2_per_mol_of_atoms": 1.34, "density_g_per_cm3": 14.43, "volume_Å3_per_atom": 13.89, "magnetic_order": "antiferromagnetic", "kind_of_order_is_decided_in_this_method": true, "net_moment_μB_per_formula_unit": 0.0, "formation_energy_with_spin_orbit_eV_per_atom": -0.435, "band_gap_with_spin_orbit_eV": 0.0, "states_at_fermi_level_with_spin_orbit_per_eV_per_atom": 0.57, "dimensions_of_bonding": 3, "is_polar": false, "nearest_neighbours_Å": {"Ta–Ni": 2.69, "V–Ir": 2.69}, "neighbours": {"Ta": "4 Ni at 2.69 Å, 4 Ir at 2.70 Å and 4 V at 2.71 Å [cuboctahedron]", "V": "4 Ir at 2.69 Å, 4 Ni at 2.70 Å and 4 Ta at 2.71 Å [cuboctahedron]", "Ni": "4 Ta at 2.69 Å, 4 V at 2.70 Å and 4 Ir at 2.71 Å [cuboctahedron]", "Ir": "4 V at 2.69 Å, 4 Ta at 2.70 Å and 4 Ni at 2.71 Å [cuboctahedron]"}, "shortest_distances_of_other_pairs_Å": {"Ta–Ta": 3.79, "V–V": 3.79, "Ni–Ni": 3.79, "Ir–Ir": 3.79}, "lowest_mixture_of_other_formulas": [{"formula": "TaNi2Ir", "space_group": "Cmcm", "share_of_atoms": 0.5, "formation_energy_eV_per_atom": -0.496, "structure_is_from": "OQMD"}, {"formula": "V3Ir", "space_group": "Pm-3n", "share_of_atoms": 0.333, "formation_energy_eV_per_atom": -0.563, "structure_is_from": "the Materials Project"}, {"formula": "Ta3Ir", "space_group": "Pm-3n", "share_of_atoms": 0.167, "formation_energy_eV_per_atom": -0.542, "structure_is_by_analogy": true}], "energy_above_that_mixture_meV_per_atom": 98}, "structure": {"cell": {"a": 3.804, "b": 3.792, "c": 3.853}, "sites": [["Ta", "1a", 0, 0, 0], ["V", "1d", 0.5, 0, 0.5], ["Ni", "1f", 0.5, 0.5, 0], ["Ir", "1g", 0, 0.5, 0.5]], "relaxed_in": "r²SCAN", "before_relaxation": {"source": "a calculated one from the Alexandria database", "space_group": "Pmmm", "cell": {"a": 3.779, "b": 3.85, "c": 3.883}, "sites": [["Ta", "1a", 0, 0, 0], ["V", "1d", 0.5, 0, 0.5], ["Ni", "1f", 0.5, 0.5, 0], ["Ir", "1g", 0, 0.5, 0.5]]}}, "notes_on_the_results": {"notes": ["The formation energy is relative to bcc Ta, bcc V, ferromagnetic fcc Ni and fcc Ir."]}, "run_times": {"relaxation_and_ground_state": ["The learned potential PET-OMat, first guess at the structure, which DFT may not use (4 atoms): 9 s on 4 vCPUs (AMD EPYC).", "r²SCAN single point, 21 runs: from 10 s (4 atoms, 150 k-points, spin-polarised) to 37 s (8 atoms, 320 k-points, spin-polarised, light settings) on 4 vCPUs (Intel Xeon), summing to 6.8 min.", "r²SCAN single point, 4 runs (spin-polarised): from 17 s (16 atoms, 160 k-points, light settings) to 98 s (16 atoms, 1,280 k-points) on 16 vCPUs, summing to 3.2 min.", "r²SCAN relaxation, 11 runs (spin-polarised): from 6 s (4 atoms, 686 k-points, 5 steps) to 3.6 min (16 atoms, 1,280 k-points, 5 steps) on 16 vCPUs, summing to 8.5 min.", "r²SCAN single point (8 atoms, 7×7×7 k-mesh, spin-polarised, light settings): 73 s on 4 vCPUs (Intel Xeon).", "r²SCAN single point with band energies (8 atoms, 2,560 k-points, bands at 283 k-points, spin-polarised): 46 s on 16 vCPUs (Intel Xeon).", "r²SCAN single point with density of states (8 atoms, 216 k-points, 1,728-point k-mesh for the density of states, spin-polarised): 17 s on 16 vCPUs (Intel Xeon).", "r²SCAN+SOC single point with density of states (8 atoms, 216 k-points, 1,728-point k-mesh for the density of states): 44 s on 16 vCPUs (Intel Xeon).", "Together these used 4.1 vCPU-hours."]}}